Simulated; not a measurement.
{"formula": "Ag2SnGeS4", "space_group": "Pmn2_1", "property": "surface energy and band edges", "of": {"face": "(0 1 0)", "termination": "2 S, with 2 Ag at 0.09 Å beneath it as cut"}, "method": {"name": "r²SCAN on a slab, with HSE06 for the band edges that are marked so", "program": "dft", "known_error": "In our tests on ten faces, ionisation energies were on average 0.4 eV off in HSE06 and 0.8 in r²SCAN, and up to 1.1 and 1.7 too low (MgO), and seven faces' affinities 0.3 and 0.4 eV off on average, and up to 0.9 and 1.2; the surface energy is untested."}, "notes": ["The cut breaks 7.0 Ag–S (2.64 Å) bonds per nm², for the two new faces together.", "The slab is bare and stoichiometric. A learned potential (PET-OMat) chose its cut and starting positions, from which r²SCAN relaxed it, with its middle held. A reconstruction may have been missed.", "The values leave out spin–orbit coupling.", "The remaining notes are on the crystal's structure and ground state.", "r²SCAN puts Cu's and Ag's filled d levels too high, so such a compound's gap is typically 0.6 to 1.1 eV too narrow, and can close."], "caution": "Some of these results are doubtful; see the notes after them.", "values": {"surface_energy_J_per_m2": 0.19, "ionisation_energy_eV": 5.67, "electron_affinity_eV": 3.91, "ionisation_energy_hse06_eV": 5.91, "electron_affinity_hse06_eV": 3.72, "gap_at_face_eV": 1.77, "tensile_surface_stress_averaged_over_directions_N_per_m": 0.2, "outer_atoms_move_out_from_slab_middle_A": {"S": 0.06}}, "structure": {"cell": {"a": 9.177, "b": 6.549, "c": 6.229}, "sites": [["Ag", "4b", 0.2464, 0.2007, 0], ["Sn", "2a", 0, 0.7357, 0.0324], ["Ge", "2a", 0, 0.3385, 0.4964], ["S", "2a", 0, 0.347, 0.1324], ["S", "2a", 0, 0.663, 0.6123], ["S", "4b", 0.2037, 0.1863, 0.5945]], "relaxed_in": "r²SCAN", "starting_structure": "a calculated one from the Alexandria database", "slab": {"atoms": 48, "thickness_A": 19.6, "surface_cell": {"a": 6.23, "b": 9.18, "gamma": 90.0}}}, "ground_state": {"method": "r²SCAN", "program": "dft", "energy_above_hull_meV_per_atom": 11, "magnetic_order": "none"}, "notes_on_the_results": {"notes": ["The final run, on a finer mesh than the relaxation's, leaves forces of up to 0.14 eV/Å, so the moves are rough."]}, "run_times": {"this_property": ["The learned potential PET-OMat, first guess at the structure, which DFT may not use (16 atoms): 13 s on 4 vCPUs (AMD EPYC).", "The learned potential PET-OMat, screening and relaxations of candidate slabs, 3 runs (at most 128 atoms): from 68 s (1 face) to 7.8 min (12 faces) on 16 vCPUs (AMD EPYC), summing to 11 min.", "r²SCAN relaxation in a fixed cell, 5 runs (cell with vacuum): from 23 s (32 atoms, 6 k-points, 6 steps) to 63 s (96 atoms, 3 k-points, 6 steps) on 16 vCPUs (AMD EPYC), summing to 3.0 min.", "r²SCAN single point, 5 runs (cell with vacuum): from 12 s (64 atoms, 2 k-points) to 96 s (96 atoms, 8 k-points) on 16 vCPUs, summing to 3.2 min.", "r²SCAN single point, 5 runs: from 16 s (16 atoms, 40 k-points) to 45 s (32 atoms, 12 k-points, cell with vacuum) on 4 vCPUs (AMD EPYC), summing to 2.0 min.", "r²SCAN single point with band energies, 2 runs (cell with vacuum): 48 s (48 atoms, 12 k-points, bands at 14 k-points) and 3.4 min (96 atoms, 8 k-points, bands at 10 k-points) on 16 vCPUs.", "r²SCAN single point with band energies (16 atoms, 24 k-points, bands at 1 k-point): 12 s on 4 vCPUs (AMD EPYC).", "HSE06 single point with band energies (16 atoms, 24 k-points, bands at 9 k-points): 30 s on 16 vCPUs (AMD EPYC).", "HSE06 single point, 2 runs (cell with vacuum): 40 s (32 atoms, 4 k-points) and 95 s (64 atoms, 2 k-points) on 16 vCPUs (AMD EPYC).", "Together these used 6.7 vCPU-hours.", "These runs were for 3 cuts of its faces together."]}}